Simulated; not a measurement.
{"formula": "HfB2O5", "space_group": "P2_1/c", "property": "relaxed structure and ground state", "method": {"name": "LDA", "program": "dft", "in_general": "The crystal is relaxed with density functional theory in a plane-wave PAW code, using LDA, the local density approximation, with spin. DFT starts from a learned potential's guess (PET-MAD or PET-OMat) where that lies near the starting structure, and from the starting structure too where the guess goes far. A few collinear magnetic orders are tried wherever a moment survives, and the relaxation keeps the starting symmetry unless such an order lowers it. All this is at 0 K, for perfectly ordered crystals, without zero-point energy, spin–orbit coupling, a Hubbard U or long-range dispersion forces.", "caveats": ["Its PAW files were made for PBE, and in tests two programs' LDA formation energies typically differed by 0.01 eV per atom, and by 0.02 in oxides."]}, "values": {"volume_Å3_per_atom": 8.24, "density_g_per_cm3": 7.06, "formation_energy_eV_per_atom": -3.195, "band_gap_eV": 4.41, "least_direct_gap_eV": 4.55, "magnetic_order": "none"}, "structure": {"cell": {"a": 4.338, "b": 6.84, "c": 8.888, "beta": 90.76}, "sites": [["Hf", "4e", 0.0014, 0.1127, 0.1709], ["B", "4e", 0.4628, 0.0869, 0.6664], ["B", "4e", 0.4742, 0.7285, 0.5767], ["O", "4e", 0.2127, 0.5909, 0.8207], ["O", "4e", 0.2326, 0.5954, 0.5319], ["O", "4e", 0.3019, 0.1554, 0.8077], ["O", "4e", 0.3288, 0.6057, 0.1507], ["O", "4e", 0.3447, 0.2216, 0.5542]], "relaxed_in": "LDA", "starting_structure": "a calculated one from the Materials Project", "before_relaxation": {"space_group": "P2_1/c", "cell": {"a": 4.373, "b": 6.889, "c": 8.959, "beta": 90.62}, "sites": [["Hf", "4e", 0.0008, 0.1119, 0.1705], ["B", "4e", 0.464, 0.0869, 0.6668], ["B", "4e", 0.4731, 0.7287, 0.5762], ["O", "4e", 0.2123, 0.5904, 0.8201], ["O", "4e", 0.2306, 0.5965, 0.5317], ["O", "4e", 0.3034, 0.155, 0.8086], ["O", "4e", 0.329, 0.6052, 0.1508], ["O", "4e", 0.3464, 0.2224, 0.5553]]}}, "notes_on_the_results": {"notes": ["Relaxed HfB₂O₅: space group P2_1/c, 32 atoms in the primitive cell, 8.24 Å³ per atom, 7.06 g/cm³", "Neighbours: Hf has 8 O at 2.06 to 2.38 Å. B1 and B2 have 4 O at 1.41 to 1.52 Å. O1 and O2 have 1 B at 1.41 to 1.44 Å and 2 Hf at 2.06 to 2.23 Å. O3 has 2 B at 1.49 and 1.52 Å (112° apart) and 2 Hf at 2.27 and 2.38 Å. O4 and O5 have 2 B at 1.45 to 1.46 Å (121 to 125° apart) and 1 Hf at 2.15 Å. The shortest Hf–Hf distance is 3.41 Å.", "Formation energy: −3.195 eV per atom, from hcp Hf (space group P6_3/mmc), α-rhombohedral B (space group R-3m) and O₂ molecules.", "Magnetism: no moments survive from a start with parallel spins.", "Band gap (LDA): 4.41 eV, indirect, from the zone-boundary point k = (0.5, 0, 0) to Γ. The least direct gap is 4.55 eV, at Γ. Here k is in the reciprocal axes of the conventional cell."]}, "run_times": {"this_calculation": ["The learned potential PET-MAD, first guess at the structure, which DFT may not use (32 atoms): 17 s on 4 vCPUs (Intel Xeon).", "LDA single point (32 atoms, 40 k-points, spin-polarised): 20 s on 4 vCPUs (AMD EPYC).", "LDA single point (32 atoms, 144 k-points): 15 s on 16 vCPUs (AMD EPYC).", "LDA relaxation (32 atoms, 40 k-points, 6 steps): 14 s on 16 vCPUs (Intel Xeon).", "LDA single point with band energies (32 atoms, 32 k-points, bands at 93 k-points): 8 s on 16 vCPUs (AMD EPYC).", "LDA single point with band energies, 2 runs (32 atoms, 32 k-points): 14 s (bands at 26 k-points) and 28 s (bands at 10 k-points) on 4 vCPUs.", "Together these used 15 vCPU-minutes."]}}